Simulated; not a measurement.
{"formula": "Y5AuTe4", "space_group": "I4/m", "property": "Mössbauer parameters", "of": {"nucleus": "197Au"}, "method": {"name": "r²SCAN+rVV10", "program": "dft", "known_error": "Those of linear gold(I) were 11 to 38% too small, and those of square-planar gold(III) up to 1.9 mm/s off, most of all where the measured one is near zero."}, "notes": ["Spin–orbit coupling is left out, which can move the gradients at and beside Au and Te. In our tests it moved some heavy elements' by next to nothing, and Bi's in Bi₂Se₃ by over half.", "The line was fitted to shifts from −1.47 to +2.45 mm/s, so one outside that range may be further off."], "structure": {"cell": {"a": 9.663, "c": 6.117}, "sites": [["Y", "2a", 0, 0, 0], ["Y", "8h", 0.2232, 0.4035, 0], ["Au", "2b", 0, 0, 0.5], ["Te", "8h", 0.0903, 0.6934, 0]], "relaxed_in": "r²SCAN+rVV10", "starting_structure": "a calculated one from the Alexandria database"}, "values": {"sites": {"Au": {"isomer_shift_mm_per_s": null, "quadrupole_splitting_mm_per_s": -1.94, "Vzz_1e21_V_per_m2": -18.2, "asymmetry": 0, "Vzz_axis": "along c (towards a neighbouring Y)"}}}, "ground_state": {"method": "r²SCAN+rVV10", "program": "dft", "energy_above_hull_meV_per_atom": 21, "magnetic_order": "none"}, "notes_on_the_results": {"notes": ["The parameters are for atoms at rest. Velocities are for the γ ray of 77.3 keV. The splitting has the sign of eQVzz, for the ground level's tabulated quadrupole moment Q of +547 mb (Stone, IAEA, INDC(NDS)-0833, 2021).", "At Au the isomer shift comes out as +7.51 mm/s.", "By Löwdin's projections in the DFT code, Au's d orbitals hold 9.49 electrons, and dxy + dx²−y² − (dxz + dyz)/2 − dz² is −0.05, with z along the axis of Vzz. These counts move charge from anions to cations, so they compare only between sites with like neighbours, and to about 0.03 electron. A positive imbalance makes Vzz more positive, but uneven p orbitals, which aren't counted, often outweigh it.", "The isomer shift is against a source in Pt, from the density at the nucleus by a straight line that is fitted to the measured shifts of 12 sites. It misses those by nearly a fifth of their range, so the shift isn't given as a value."]}, "run_times": {"this_property": ["r²SCAN+rVV10 single point with electric field gradients (10 atoms, 1,372 k-points): 3.7 min on 4 vCPUs (Intel Xeon).", "r²SCAN+rVV10 single point with electric field gradients on a coarser k-mesh as a check (10 atoms, 768 k-points): 98 s on 4 vCPUs (Intel Xeon).", "r²SCAN+rVV10 single point (10 atoms, 320 k-points): 16 s on 16 vCPUs (AMD EPYC).", "Together these used 25 vCPU-minutes."]}}